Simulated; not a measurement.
{"formula": "InAl3P4", "space_group": "P-43m", "property": "a dopant's or impurity's charge states, levels and formation energy", "of": {"defect": "Y on Al's site"}, "series": ["Guests on Al's site in InAl3P4 (P-43m)", "Y on Al's site in different crystals"], "results": {"r²SCAN": {"method": {"name": "r²SCAN supercell at one k-point, searched from several starting structures in PBEsol, corrected for its size, and set against HSE06's band edges, with the energies of the states that are stable or nearly so from a larger supercell of 96 atoms", "program": "VASP 6.6.1 for the supercells and the alignment of the band edges, and our DFT code for the host's permittivities, gap in HSE06 and competing phases, with our own scripts for the search, the relaxations and the size correction", "known_error": "As it's run here, against 16 measured levels of s and p elements on a site (12 in Si or Ge), this method was 0.09 eV off on average, or 7% of the gap (34% at worst), where guessing mid-gap is 31% off. That passed our mark. It gave no value for 2 more. The tests of the method as it's run here weren't blind: the calculation, and our rules for which values count, were refined after results on those cases had been seen, though nothing was fitted to them. Formation energies were checked only for 8 interstitial 3d metals in Si, and were 0.43 eV (16%) from measured ones on average, and mostly too low.", "formation_energies": "They are VASP's, all raised by 0.01 eV, which is our DFT code's difference from it on single points at a charge of 0, each with its own elements. That is because VASP's PAW files here are lighter."}, "values": {"host_band_gap_in_HSE06_eV": 2.4, "stable_charges": [0], "transition_levels": [], "formation_energy_with_fermi_level_at_valence_band_top_eV": {"+1": 2.37, "0": 1.95, "-1": 4.72, "-2": 7.76}, "formation_energy_with_fermi_level_in_mid_gap_eV": 1.95, "growth_for_these_energies": {"favours_the_defect": "most", "chemical_potentials_from_elements_at_0_K_eV": {"Y": -3.0, "Al": -0.74}, "in_equilibrium_with": ["the phases into which the crystal would decompose, in its place", "solid AlP from the Materials Project", "solid YP from the Materials Project"]}}, "bader_charges": {"method": "Bader's partition of r²SCAN's density in our DFT code, on VASP's structures and spins, in units of e. They are usually much smaller than formal charges.", "by_the_cell's_charge": {"0": {"guest": 1.85, "atom_that_it_replaces": 2.2, "nearest_neighbours": [{"element": "P", "count": 4, "mean_charge": -1.81, "in_the_perfect_crystal": -1.89}]}}}, "second_code": {"method": "Our DFT code repeated the stable states in r²SCAN as single points on VASP's structures and spins, with its own PAW files and its own energies of the elements. It then searched each for a lower electronic state, with the spin free and the atoms held. The structures, the band edges, any change in a larger supercell and any hydrogen-like estimate are taken from the first calculation, so those aren't checked.", "formation_energy_from_the_elements_in_mid_gap": {"VASP_eV": -0.31, "dft_eV": -0.3, "difference_as_percent": 2.9}, "search_by_charge": {"0": "It found no state more than 0.05 eV lower."}}}, "HSE06": {"method": {"name": "HSE06 supercell at one k-point, with the atoms relaxed from where r²SCAN left them after a search in PBEsol, and corrected for its size, with r²SCAN's changes of energy in a larger supercell of 96 atoms", "program": "Our DFT code, after the semilocal runs in VASP 6.6.1, with our own scripts for the search, the relaxations and the size correction", "known_error": "As it's run here, against 18 measured levels of s and p elements on a site (13 in Si or Ge), this method was 0.08 eV off on average, or 9% of the gap (36% at worst), and mostly too high, where guessing mid-gap is 32% off. That passed our mark. The tests of the method as it's run here weren't blind: the calculation, and our rules for which values count, were refined after results on those cases had been seen, though nothing was fitted to them."}, "values": {"host_band_gap_eV": 2.4, "stable_charges": [0], "transition_levels": []}}, "DD-RSH-CAM": {"method": {"name": "DD-RSH-CAM supercell at one k-point, with the atoms relaxed from where r²SCAN left them after a search in PBEsol, and corrected for its size, with r²SCAN's changes of energy in a larger supercell of 96 atoms", "program": "Our DFT code, after the semilocal runs in VASP 6.6.1, with our own scripts for the search, the relaxations and the size correction", "known_error": "As it's run here, against 16 measured levels of s and p elements on a site (13 in Si or Ge), this method was 0.10 eV off on average, or 10% of the gap (42% at worst), and mostly too high, where guessing mid-gap is 31% off. That passed our mark. It gave no value for 2 more. The tests of the method as it's run here weren't blind: the calculation, and our rules for which values count, were refined after results on those cases had been seen, though nothing was fitted to them."}, "values": {"host_band_gap_eV": 2.55, "stable_charges": [0], "transition_levels": []}}}, "agreement": "The functionals r²SCAN, HSE06 and DD-RSH-CAM agree that this defect stays neutral, with no donor or acceptor level. These results aren't independent: the hybrids start from r²SCAN's structures and spins, or from each other's, and try no other charge, and r²SCAN takes HSE06's band edges.", "formation_energy_from_the_elements_in_mid_gap": {"about": "The guest comes from its element at 0 K, and any atom that it replaces returns to its own, so no compound limits their chemical potentials. The Fermi level is in the middle of HSE06's gap, and each method has its own lowest charge there. The elements have r²SCAN's structures and magnetic orders in each method, but for weak moments and moves worth under 0.05 eV, and any change that r²SCAN found in a larger supercell is added in each. Unless it's noted otherwise, the r²SCAN and rev-vdW-DF2 values are VASP's, shifted by our DFT code's difference from it on single points in r²SCAN. The HSE06 value comes from the same code and supercells as its levels, with no dispersion forces. The rev-vdW-DF2 value comes from single points in VASP on r²SCAN's structures and spins, at each charge within 0.5 eV of the lowest in r²SCAN. HSE06's and rev-vdW-DF2's formation energies haven't been checked against measurements. HSE06's value rests on elemental Y, and a hybrid is poorly suited to a metal with partly filled d bands.", "r²SCAN": {"program": "VASP, shifted towards our DFT code", "charge": 0, "energy_eV": -0.3}, "HSE06": {"program": "our DFT code", "charge": 0, "energy_eV": -0.31, "by_charge_with_fermi_level_at_valence_band_top_eV": {"0": -0.31}}, "rev-vdW-DF2": {"program": "VASP, shifted towards our DFT code", "charge": 0, "energy_eV": -0.03}, "agreement": {"on_the_sign": "too near zero to tell", "spread_eV": 0.28, "spread_as_percent_of_the_mean_size": 131}}, "explaining_quantities": {"about": "These are for the first supercell, and the charges that came out stable, except those whose energy is only an estimate. Each functional relaxes from the last one's structure, and stops once it's predicted to gain under 8 meV more (16 in r²SCAN, after its first step), so distances may be a few hundredths of an Å off its own minimum, or still the last one's. One k-point can split bonds that should be equal, by as much as 6% for a soft centre in a narrow gap, and so a splitting of that size doesn't show a real distortion. A guest's move off its site may be false too. Orbitals are Kohn–Sham ones at the supercell's one k-point, which misses the band edges, and count from that functional's own valence-band top with no correction for the cell's charge, so they aren't transition levels. The nearest atoms needn't all be bonded.", "host_band_edges_on_r²SCAN's_structure_with_the_mean_potentials_aligned": {"r²SCAN": {"valence_band_top_eV": 0.0, "conduction_band_bottom_eV": 2.06}, "HSE06": {"valence_band_top_eV": -0.28, "conduction_band_bottom_eV": 2.12}}, "host_static_permittivity_in_r²SCAN_principal_values": [10.2, 10.2, 10.2], "r²SCAN": {"moments_and_shares": "within VASP's atomic spheres", "nearest_atoms_of_the_replaced_atom_Å": {"P": [2.38, 2.38, 2.38, 2.38]}, "by_charge": {"0": {"no_atom_moved_in_this_functional": true, "nearest_atoms_Å": {"P": [2.64, 2.65, 2.65, 2.65]}, "guest_off_its_site_Å": 0.04, "largest_move_of_a_host_atom_Å": 0.28, "the_cell's_moment_μB": 0, "highest_filled_orbital": {"eV": -0.35, "percent_on_the_guest": 12}, "lowest_empty_orbital": {"eV": 2.34, "percent_on_the_guest": 24}}}}, "HSE06": {"moments_and_shares": "Hirshfeld's and Voronoi's, in our DFT code", "nearest_atoms_of_the_replaced_atom_Å": {"P": [2.38, 2.38, 2.38, 2.39]}, "by_charge": {"0": {"nearest_atoms_Å": {"P": [2.66, 2.66, 2.67, 2.66]}, "guest_off_its_site_Å": 0.03, "largest_move_of_a_host_atom_Å": 0.29, "the_cell's_moment_μB": 0, "highest_filled_orbital": {"eV": -0.41, "percent_on_the_guest": 4}, "lowest_empty_orbital": {"eV": 2.71, "percent_on_the_guest": 8}}}}, "DD-RSH-CAM": {"moments_and_shares": "Hirshfeld's and Voronoi's, in our DFT code", "nearest_atoms_of_the_replaced_atom_Å": {"P": [2.38, 2.38, 2.38, 2.38]}, "by_charge": {"0": {"nearest_atoms_Å": {"P": [2.66, 2.66, 2.66, 2.66]}, "guest_off_its_site_Å": 0.03, "largest_move_of_a_host_atom_Å": 0.29, "the_cell's_moment_μB": 0, "highest_filled_orbital": {"eV": -0.41, "percent_on_the_guest": 4}, "lowest_empty_orbital": {"eV": 2.88, "percent_on_the_guest": 7}}}}}, "structure": {"host": {"relaxed_in": "r²SCAN", "relaxed_by": "our DFT code", "cell": {"a": 5.579}, "sites": [["In", "1a", 0, 0, 0], ["Al", "3c", 0, 0.5, 0.5], ["P", "4e", 0.261, 0.261, 0.261]], "starting_structure": "an ordered model of a disordered alloy, made by putting other elements into a structure from the Materials Project or the Crystallography Open Database and relaxing it with the learned potential PET-OMat"}, "defect_in_r²SCAN": {"supercell_vectors_Å": [[-5.579, -5.579, 5.579], [-5.579, 5.579, 5.579], [-5.579, 0.0, -11.159]], "the_16_nearest_atoms_from_the_guest_by_charge_Å": {"0": [["P", 1.67, 1.44, 1.46], ["P", -1.65, 1.44, -1.49], ["P", -1.62, -1.52, 1.44], ["P", 1.62, -1.51, -1.46], ["In", 0.01, 2.79, 2.8], ["In", 0.0, 2.79, -2.82], ["Al", -2.84, -0.05, 2.81], ["In", 0.02, -2.86, 2.8], ["Al", -2.86, 2.82, -0.02], ["In", -0.01, -2.86, -2.82], ["Al", 2.86, -0.05, -2.83], ["Al", 2.88, 2.82, 0.0], ["Al", 2.87, -0.03, 2.83], ["Al", -2.86, -0.03, -2.85], ["Al", -2.86, -2.89, 0.0], ["Al", 2.87, -2.88, -0.02]]}}}, "notes": {"on all the methods": ["Charges from +4 to −2 were calculated, in a supercell of 48 atoms whose images lie 9.7 Å apart. There, at one mean-value k-point, away from Γ, VASP relaxed 48 defect structures with PBEsol, and then, with r²SCAN, the best at each charge that the defect held. A relaxation stops, often at its first step in the second functional, once it is predicted to gain under 4 meV more in the first or 8 meV in the second (16 after its first step), and that gain is counted. One that runs out of steps may have up to 50 meV left. The size correction (after Kumagai and Oba) uses a static permittivity of 10.2. Of the structures in PBEsol, 20 began from random distortions, at charges of +1, 0 and −1, and eleven of these came to no usable end. Where PBEsol left other forms near the best there, the lowest few were relaxed in r²SCAN too. Last, one in PBEsol began from the best structure of a nearby charge. That stage found no clearly lower state that is counted.", "An electron that might trap itself beside it wasn't sought.", "Only the nearest neighbours are listed, so longer bonds may be left out.", "Every value leaves out spin–orbit coupling, which in r²SCAN narrows the host's gap by 0.04 eV (2%).", "The host was relaxed with its symmetry kept. On a coarser k-mesh that both codes took, VASP's gap with the supercell's PAW files differs from our DFT code's in HSE06 by +0.001 eV (+0.1%), and in DD-RSH-CAM by +0.004 eV (+0.1%).", "DD-RSH-CAM's share of exact exchange comes from the electronic permittivity in r²SCAN, and wasn't made self-consistent. Fitted to the screening in the random-phase approximation on r²SCAN's bands, its inverse range is 1.23 Å⁻¹.", "The search can still miss a lower structure. In 91 settled defects of a random sample, twelve further random starting structures at each charge that they held lowered the least energy at some Fermi level by over 0.1 eV in 11, in r²SCAN's first supercell. The median of those falls was 0.4 eV (17% of the gap), and the largest 1.9 eV. Counting unstable charges too, 27 of 424 states fell by over 0.1 eV. This record's values include no such further random structures.", "To scale any error here, 0.1 eV is 4.2% of this crystal's gap in HSE06. The tests and other runs of ours that the methods' notes cite mostly used earlier builds of the programs."], "on r²SCAN": ["Aligned by the mean electrostatic potential, HSE06's valence-band top lies 0.28 eV below r²SCAN's, and its conduction-band bottom 0.06 eV above r²SCAN's, whose gap is 2.06 eV with the supercell's settings. Unless it is said below, a deep level stays put while those edges move, so its depth changes by that edge's shift.", "With r²SCAN, VASP also relaxed the states that are stable or nearly so in a larger supercell, of 96 atoms whose images lie 13.7 Å apart, and corrected them likewise. That changed their energies by +0.03 eV at 0. The results include those changes, while the structures are the first cell's. Any other charge takes the change of the nearest one that was repeated. Counting from the valence-band top, the first cell alone gave no level in the gap.", "The defect is neutral at every Fermi level, with no level in the gap. No positive state was found to be stable in the gap (though the crossing (+1/0) lies only 0.42 eV inside the valence band). No negative state was found to be stable in the gap (though the crossing (0/−1) lies only 0.37 eV inside the conduction band).", "At a charge of 0, it has 4 P at 2.65 Å, where Al had 4 P at 2.38 Å.", "These energies put the crystal 12 meV per atom above its competing phases of other formulas, which is within the functional's error, so it is taken as level with them, which narrows the chemical potentials' range or fixes them.", "With the Fermi level at the valence-band top, the formation energy is 4.60 eV at a charge of +4, 3.96 eV at +3 and 3.45 eV at +2. By these runs those charges are never stable, and in a larger cell the defect may not keep them.", "At a charge of +1, −1 and −2, where it isn't stable, the last carriers may be the band's own, which only so small a cell holds near the defect. HSE06 often makes so wide a gap too narrow, by a few tenths of an eV or, in the widest, by over 2 eV, so levels may lie further from one edge or both than is given, and one just inside the true gap may be missed. The edges' error also passes into the formation energies of charged states, and of those with a shallow or localised carrier.", "The chemical potentials rest on energies at 0 K in r²SCAN, by our DFT code, of the elements, the host and any competing phases, each relaxed within its symmetry and searched for lower magnetic states in small cells. Those phases were picked from lists of known and predicted crystals by earlier calculations and learned potentials' estimates, so one may have been missed. Unmeasured cells that seem to be only the host with a little of the guest weren't counted.", "The formation energy depends only on the difference between the two chemical potentials, and other pairs may give the same."], "on HSE06": ["Our DFT code then relaxed the perfect cell and seven of the defect's structures in HSE06, on the same lattice. The perfect cell's atoms moved by up to 0.01 Å, which gained 0.00 eV, and the defect's structures were given the same moves beforehand. The valence-band top and the gap of 2.40 eV are HSE06's by our DFT code for the crystal's own cell, whose atoms were relaxed likewise, but on a k-mesh and with its symmetry kept. That hardly changed the gap.", "At each structure's end our DFT code searched for a lower electronic state, with the net spin free. The atoms were held in that search, so it can miss a state that is lower only once they have moved. For the states that count it found none more than 0.03 eV lower.", "With r²SCAN, VASP also relaxed the states that are stable or nearly so in a larger supercell, of 96 atoms whose images lie 13.7 Å apart, and corrected them likewise. That changed their energies by +0.03 eV at 0. HSE06 wasn't run in that cell, and its energies at those charges are given the same changes. Any other charge takes the change of the nearest one that was repeated.", "The defect is neutral at every Fermi level, with no level found in the gap. No positive state was found to be stable in the gap (though the crossing (+1/0) lies only 0.31 eV inside the valence band). No negative state was found to be stable in the gap (though the crossing (0/−1) lies only 0.30 eV inside the conduction band).", "Counting from the valence-band top, the study from r²SCAN's energies, in the same gap, has no level in the gap.", "At a charge of 0, it has 4 P at 2.66 Å, where Al had 4 P at 2.38 Å.", "The defect's own relaxation in HSE06 gained 0.02 eV at +4, 0.04 eV at +3, 0.04 eV at +2, 0.02 eV at +1, 0.00 eV at 0, 0.01 eV at −1 and 0.01 eV at −2.", "HSE06 often makes so wide a gap too narrow, by a few tenths of an eV or, in the widest, by over 2 eV, so levels may lie further from one edge or both than is given, and one just inside the true gap may be missed."], "on DD-RSH-CAM": ["Our DFT code then relaxed the perfect cell and seven of the defect's structures in DD-RSH-CAM, on the same lattice. The perfect cell's atoms hardly moved. The valence-band top and the gap of 2.55 eV are DD-RSH-CAM's by our DFT code for the crystal's own cell, whose atoms were relaxed likewise, but on a k-mesh and with its symmetry kept. That hardly changed the gap. DD-RSH-CAM's share of exact exchange falls from 100% at short range to 13% at long range, which is the inverse of the crystal's electronic permittivity, and is half way between at 0.4 Å.", "At each structure's end our DFT code searched for a lower electronic state, with the net spin free. The atoms were held in that search, so it can miss a state that is lower only once they have moved. For the states that count it found none more than 0.03 eV lower.", "With r²SCAN, VASP also relaxed the states that are stable or nearly so in a larger supercell, of 96 atoms whose images lie 13.7 Å apart, and corrected them likewise. That changed their energies by +0.03 eV at 0. DD-RSH-CAM wasn't run in that cell, and its energies at those charges are given the same changes. Any other charge takes the change of the nearest one that was repeated.", "The defect is neutral at every Fermi level, with no level found in the gap. No positive state was found to be stable in the gap (though the crossing (+1/0) lies only 0.19 eV inside the valence band). No negative state was found to be stable in the gap (though the crossing (0/−1) lies only 0.20 eV inside the conduction band).", "Counting from the valence-band top, the study from r²SCAN's energies, in HSE06's gap of 2.4 eV, has no level in the gap.", "At a charge of 0, it has 4 P at 2.66 Å, where Al had 4 P at 2.38 Å.", "The defect's own relaxation in DD-RSH-CAM gained 0.02 eV at +4, 0.03 eV at +3, 0.03 eV at +2, 0.02 eV at +1, 0.00 eV at 0, 0.01 eV at −1 and 0.01 eV at −2."]}, "run_times": ["HSE06 single point, with a search for lower states, in our DFT code (48 atoms): 54 s on 8 vCPUs (AMD EPYC).", "HSE06 relaxation, with a search for lower states, in our DFT code, 8 runs (48 atoms): 34 to 497 s each on 8 vCPUs (AMD EPYC, Intel Xeon).", "HSE06 band edges of the host in our DFT code, 2 runs (8 atoms): 5 to 9 s each on 16 vCPUs (AMD EPYC).", "HSE06 relaxation of the host's own cell in our DFT code (8 atoms): 13 s on 8 vCPUs (AMD EPYC).", "DD-RSH-CAM single point, with a search for lower states, in our DFT code (48 atoms): 67 s on 8 vCPUs (AMD EPYC).", "DD-RSH-CAM relaxation, with a search for lower states, in our DFT code, 8 runs (48 atoms): 33 to 488 s each on 8 vCPUs (AMD EPYC, Intel Xeon).", "DD-RSH-CAM band edges of the host in our DFT code, 2 runs (8 atoms): 6 to 10 s each on 16 vCPUs (AMD EPYC).", "DD-RSH-CAM relaxation of the host's own cell in our DFT code (8 atoms): 36 s on 8 vCPUs (Intel Xeon).", "HSE06 single point of a reference in our DFT code, 2 runs (1 to 2 atoms): 11 to 20 s each on 8 vCPUs (AMD EPYC).", "r²SCAN single point, with a search for lower states, in our DFT code, 2 runs (48 atoms): 21 to 22 s each on 8 vCPUs (AMD EPYC).", "r²SCAN single point of a reference in our DFT code, 2 runs (1 to 2 atoms): 7 to 18 s each on 8 vCPUs (Intel Xeon)."]}